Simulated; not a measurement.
{"material": "amorphous Ta₀.₆Hf₀.₄O₂.₃ on 4H-SiC", "family": "amorphous insulators on GaN and silicon carbide", "design": {"channel": "4H-SiC", "host": "Ta", "guest": "Hf", "share": 0.4, "nitrogen": 0}, "what": "one periodic stack of amorphous Ta₀.₆Hf₀.₄O₂.₃ and 4H-SiC(0001), with two interfaces", "formula": "Hf12Ta18C120H24O81Si120", "method": "Quenched from the melt with the learned potential PET-MAD, and partly relaxed in r²SCAN with the channel's inner planes held. The barriers use this stack's line-up, HSE06 edges for the channel, and dielectric-dependent PBE0 edges for the vibrating glass. The channel is two mirrored halves, whose backs are capped with hydrogen and face each other across a gap.", "check_against_measurements": {"summary": "Barriers for holes were compared with 18 photoemission values from three groups, mostly of simple oxides on GaN. A change of insulator within one group's values was 0.63 eV off, against 1.03 eV for predicting no change, but among the metal oxides alone it was hardly better than predicting no change. Barriers for electrons failed the same check (1.6 eV off, no better than no change), and oxynitrides, the interface's own dipole and the other properties are unchecked.", "properties": {"barrier for holes": {"bar": "missed, with an error in a change of 0.63 eV, where 0.5 was allowed and predicting no change gives 1.03", "least_change_taken_as_resolved": "0.65 eV"}}, "failed": {"barrier for electrons": "an error in a change of 1.63 eV, against a bar of 0.50 and 1.60 for predicting no change"}}, "known_limit": "Against 12 measured cases on GaN and SiC, ten of this method's conduction edges were within about 0.8 eV, as often high as low. MgO's was about 3 eV too low, and that of an oxide of Al and Ti 1.5 eV too high. So a change in the barrier for electrons between insulators was no better than predicting none.", "caveats": ["By our own rule, a cell is partly crystallised if its cations' strongest Bragg peak is over half a perfect crystal's. Glassy ones have 0.15 to 0.4 of it, and some lie between.", "The hybrid's gaps of these glasses can miss those of real films by about 2 eV either way. Silica's is 9.9 eV against a measured 8.9 (Afanas'ev and Stesmans, 2000), and MgO's barriers on GaN are 2.3 eV for holes and 0.1 for electrons, against a measured 1.2 and 2.8 (Supardan and colleagues, 2019)."], "quench_ps": 13.8, "partly_crystallised": false, "strongest_bragg_peak_of_the_cations": 0.388, "barriers_ev": {"electrons": 0.378, "holes": 2.114}, "r2scan_gap_at_one_k_point_ev": 2.421, "largest_force_left_ev_angstrom": 0.1, "structure_from_learned_potential": {"lattice_angstrom": [[9.228, 5.328, 0.0], [-9.228, 5.328, 0.0], [0.0, 0.0, 46.29]], "sites_fractional": [["Si", 0.9994, 0.5027, 0.5927], ["Si", 0.1649, 0.8379, 0.5915], ["Si", 0.0018, 0.0105, 0.594], ["Si", 0.1673, 0.3399, 0.5909], ["Si", 0.3349, 0.6721, 0.5922], ["Si", 0.3309, 0.1731, 0.5922], ["Si", 0.5037, 0.5076, 0.5918], ["Si", 0.6684, 0.8378, 0.5918], ["Si", 0.4969, 0.0019, 0.5935], ["Si", 0.6653, 0.3357, 0.5928], ["Si", 0.8327, 0.672, 0.5926], ["Si", 0.8306, 0.171, 0.5925], ["C", 0.1662, 0.6703, 0.5789], ["C", 0.3323, 0.005, 0.5791], ["C", 0.1665, 0.1714, 0.578], ["C", 0.3361, 0.5066, 0.5787], ["C", 0.5013, 0.8382, 0.5789], ["C", 0.5, 0.3377, 0.5788], ["C", 0.6683, 0.6719, 0.5779], ["C", 0.8339, 0.0053, 0.5793], ["C", 0.663, 0.1686, 0.5791], ["C", 0.8323, 0.5037, 0.5795], ["C", 0.9991, 0.8396, 0.5797], ["C", 0.9984, 0.3367, 0.5782], ["Si", 0.1664, 0.667, 0.5379], ["Si", 0.3334, 0.0011, 0.538], ["Si", 0.1664, 0.1669, 0.5376], ["Si", 0.3341, 0.5014, 0.5377], ["Si", 0.5004, 0.8343, 0.5379], ["Si", 0.5, 0.3339, 0.5379], ["Si", 0.6669, 0.6674, 0.5375], ["Si", 0.8337, 0.0011, 0.5381], ["Si", 0.6656, 0.1667, 0.5381], ["Si", 0.8329, 0.5005, 0.5381], ["Si", 0.9997, 0.8347, 0.5382], ["Si", 0.9994, 0.3337, 0.5377], ["C", 0.1667, 0.5, 0.5241], ["C", 0.3333, 0.8333, 0.5241], ["C", 0.1667, 1.0, 0.5241], ["C", 0.3333, 0.3333, 0.5241], ["C", 0.5, 0.6667, 0.5241], ["C", 0.5, 0.1667, 0.5241], ["C", 0.6667, 0.5, 0.5241], ["C", 0.8333, 0.8333, 0.5241], ["C", 0.6667, 1.0, 0.5241], ["C", 0.8333, 0.3333, 0.5241], ["C", 0.0, 0.6667, 0.5241], ["C", 0.0, 0.1667, 0.5241], ["Si", 0.1667, 0.5, 0.4832], ["Si", 0.3333, 0.8333, 0.4832], ["Si", 0.1667, 1.0, 0.4832], ["Si", 0.3333, 0.3333, 0.4832], ["Si", 0.5, 0.6667, 0.4832], ["Si", 0.5, 0.1667, 0.4832], ["Si", 0.6667, 0.5, 0.4832], ["Si", 0.8333, 0.8333, 0.4832], ["Si", 0.6667, 1.0, 0.4832], ["Si", 0.8333, 0.3333, 0.4832], ["Si", 0.0, 0.6667, 0.4832], ["Si", 0.0, 0.1667, 0.4832], ["C", 0.1667, 0.6667, 0.4696], ["C", 0.3333, 0.0, 0.4696], ["C", 0.1667, 0.1667, 0.4696], ["C", 0.3333, 0.5, 0.4696], ["C", 0.5, 0.8333, 0.4696], ["C", 0.5, 0.3333, 0.4696], ["C", 0.6667, 0.6667, 0.4696], ["C", 0.8333, 0.0, 0.4696], ["C", 0.6667, 0.1667, 0.4696], ["C", 0.8333, 0.5, 0.4696], ["C", 0.0, 0.8333, 0.4696], ["C", 0.0, 0.3333, 0.4696], ["Si", 0.1667, 0.6667, 0.4288], ["Si", 0.3333, 0.0, 0.4288], ["Si", 0.1667, 0.1667, 0.4288], ["Si", 0.3333, 0.5, 0.4288], ["Si", 0.5, 0.8333, 0.4288], ["Si", 0.5, 0.3333, 0.4288], ["Si", 0.6667, 0.6667, 0.4288], ["Si", 0.8333, 0.0, 0.4288], ["Si", 0.6667, 0.1667, 0.4288], ["Si", 0.8333, 0.5, 0.4288], ["Si", 0.0, 0.8333, 0.4288], ["Si", 0.0, 0.3333, 0.4288], ["C", 1.0, 0.5, 0.4154], ["C", 0.1667, 0.8333, 0.4154], ["C", 0.0, 0.0, 0.4154], ["C", 0.1667, 0.3333, 0.4154], ["C", 0.3333, 0.6667, 0.4154], ["C", 0.3333, 0.1667, 0.4154], ["C", 0.5, 0.5, 0.4154], ["C", 0.6667, 0.8333, 0.4154], ["C", 0.5, 1.0, 0.4154], ["C", 0.6667, 0.3333, 0.4154], ["C", 0.8333, 0.6667, 0.4154], ["C", 0.8333, 0.1667, 0.4154], ["Si", 1.0, 0.5, 0.3744], ["Si", 0.1667, 0.8333, 0.3744], ["Si", 0.0, 0.0, 0.3744], ["Si", 0.1667, 0.3333, 0.3744], ["Si", 0.3333, 0.6667, 0.3744], ["Si", 0.3333, 0.1667, 0.3744], ["Si", 0.5, 0.5, 0.3744], ["Si", 0.6667, 0.8333, 0.3744], ["Si", 0.5, 1.0, 0.3744], ["Si", 0.6667, 0.3333, 0.3744], ["Si", 0.8333, 0.6667, 0.3744], ["Si", 0.8333, 0.1667, 0.3744], ["C", 0.1667, 0.6667, 0.3608], ["C", 0.3333, 0.0, 0.3608], ["C", 0.1667, 0.1667, 0.3608], ["C", 0.3333, 0.5, 0.3608], ["C", 0.5, 0.8333, 0.3608], ["C", 0.5, 0.3333, 0.3608], ["C", 0.6667, 0.6667, 0.3608], ["C", 0.8333, 0.0, 0.3608], ["C", 0.6667, 0.1667, 0.3608], ["C", 0.8333, 0.5, 0.3608], ["C", 0.0, 0.8333, 0.3608], ["C", 0.0, 0.3333, 0.3608], ["H", 0.1667, 0.6667, 0.3377], ["H", 0.3333, 0.0, 0.3377], ["H", 0.1667, 0.1667, 0.3377], ["H", 0.3333, 0.5, 0.3377], ["H", 0.5, 0.8333, 0.3377], ["H", 0.5, 0.3333, 0.3377], ["H", 0.6667, 0.6667, 0.3377], ["H", 0.8333, 0.0, 0.3377], ["H", 0.6667, 0.1667, 0.3377], ["H", 0.8333, 0.5, 0.3377], ["H", 0.0, 0.8333, 0.3377], ["H", 0.0, 0.3333, 0.3377], ["Si", 0.9993, 0.4973, 0.9989], ["Si", 0.168, 0.8333, 0.9996], ["Si", 0.9985, 0.9953, 0.9984], ["Si", 0.1652, 0.3333, 0.0008], ["Si", 0.3356, 0.6696, 0.9995], ["Si", 0.3336, 0.1703, 0.9995], ["Si", 0.4977, 0.5019, 0.9997], ["Si", 0.6663, 0.8328, 0.9997], ["Si", 0.5012, 0.0057, 0.0001], ["Si", 0.6663, 0.3366, 0.0031], ["Si", 0.8338, 0.6679, 0.0004], ["Si", 0.8335, 0.1671, 0.0001], ["C", 0.1669, 0.6657, 0.0127], ["C", 0.3335, 0.0029, 0.0132], ["C", 0.1647, 0.1645, 0.0128], ["C", 0.3327, 0.5024, 0.0136], ["C", 0.501, 0.8372, 0.013], ["C", 0.4977, 0.3361, 0.0142], ["C", 0.6653, 0.6663, 0.0136], ["C", 0.8335, 0.999, 0.0127], ["C", 0.667, 0.168, 0.0142], ["C", 0.8356, 0.5022, 0.0137], ["C", 0.0017, 0.833, 0.0136], ["C", 0.9993, 0.3329, 0.0141], ["Si", 0.1666, 0.6661, 0.0539], ["Si", 0.3332, 0.0006, 0.0542], ["Si", 0.166, 0.1657, 0.0539], ["Si", 0.3333, 0.5007, 0.0543], ["Si", 0.5002, 0.8341, 0.0542], ["Si", 0.499, 0.334, 0.0547], ["Si", 0.6663, 0.6665, 0.0543], ["Si", 0.8336, 0.9997, 0.0539], ["Si", 0.6666, 0.1663, 0.0547], ["Si", 0.8344, 0.5009, 0.0545], ["Si", 0.0005, 0.8336, 0.0542], ["Si", 0.9999, 0.3334, 0.0544], ["C", 0.1667, 0.5, 0.0679], ["C", 0.3333, 0.8333, 0.0679], ["C", 0.1667, 1.0, 0.0679], ["C", 0.3333, 0.3333, 0.0679], ["C", 0.5, 0.6667, 0.0679], ["C", 0.5, 0.1667, 0.0679], ["C", 0.6667, 0.5, 0.0679], ["C", 0.8333, 0.8333, 0.0679], ["C", 0.6667, 1.0, 0.0679], ["C", 0.8333, 0.3333, 0.0679], ["C", 0.0, 0.6667, 0.0679], ["C", 0.0, 0.1667, 0.0679], ["Si", 0.1667, 0.5, 0.1088], ["Si", 0.3333, 0.8333, 0.1088], ["Si", 0.1667, 1.0, 0.1088], ["Si", 0.3333, 0.3333, 0.1088], ["Si", 0.5, 0.6667, 0.1088], ["Si", 0.5, 0.1667, 0.1088], ["Si", 0.6667, 0.5, 0.1088], ["Si", 0.8333, 0.8333, 0.1088], ["Si", 0.6667, 1.0, 0.1088], ["Si", 0.8333, 0.3333, 0.1088], ["Si", 0.0, 0.6667, 0.1088], ["Si", 0.0, 0.1667, 0.1088], ["C", 0.1667, 0.6667, 0.1224], ["C", 0.3333, 0.0, 0.1224], ["C", 0.1667, 0.1667, 0.1224], ["C", 0.3333, 0.5, 0.1224], ["C", 0.5, 0.8333, 0.1224], ["C", 0.5, 0.3333, 0.1224], ["C", 0.6667, 0.6667, 0.1224], ["C", 0.8333, 0.0, 0.1224], ["C", 0.6667, 0.1667, 0.1224], ["C", 0.8333, 0.5, 0.1224], ["C", 0.0, 0.8333, 0.1224], ["C", 0.0, 0.3333, 0.1224], ["Si", 0.1667, 0.6667, 0.1632], ["Si", 0.3333, 0.0, 0.1632], ["Si", 0.1667, 0.1667, 0.1632], ["Si", 0.3333, 0.5, 0.1632], ["Si", 0.5, 0.8333, 0.1632], ["Si", 0.5, 0.3333, 0.1632], ["Si", 0.6667, 0.6667, 0.1632], ["Si", 0.8333, 0.0, 0.1632], ["Si", 0.6667, 0.1667, 0.1632], ["Si", 0.8333, 0.5, 0.1632], ["Si", 0.0, 0.8333, 0.1632], ["Si", 0.0, 0.3333, 0.1632], ["C", 1.0, 0.5, 0.1767], ["C", 0.1667, 0.8333, 0.1767], ["C", 0.0, 0.0, 0.1767], ["C", 0.1667, 0.3333, 0.1767], ["C", 0.3333, 0.6667, 0.1767], ["C", 0.3333, 0.1667, 0.1767], ["C", 0.5, 0.5, 0.1767], ["C", 0.6667, 0.8333, 0.1767], ["C", 0.5, 1.0, 0.1767], ["C", 0.6667, 0.3333, 0.1767], ["C", 0.8333, 0.6667, 0.1767], ["C", 0.8333, 0.1667, 0.1767], ["Si", 1.0, 0.5, 0.2176], ["Si", 0.1667, 0.8333, 0.2176], ["Si", 0.0, 0.0, 0.2176], ["Si", 0.1667, 0.3333, 0.2176], ["Si", 0.3333, 0.6667, 0.2176], ["Si", 0.3333, 0.1667, 0.2176], ["Si", 0.5, 0.5, 0.2176], ["Si", 0.6667, 0.8333, 0.2176], ["Si", 0.5, 1.0, 0.2176], ["Si", 0.6667, 0.3333, 0.2176], ["Si", 0.8333, 0.6667, 0.2176], ["Si", 0.8333, 0.1667, 0.2176], ["C", 0.1667, 0.6667, 0.2312], ["C", 0.3333, 0.0, 0.2312], ["C", 0.1667, 0.1667, 0.2312], ["C", 0.3333, 0.5, 0.2312], ["C", 0.5, 0.8333, 0.2312], ["C", 0.5, 0.3333, 0.2312], ["C", 0.6667, 0.6667, 0.2312], ["C", 0.8333, 0.0, 0.2312], ["C", 0.6667, 0.1667, 0.2312], ["C", 0.8333, 0.5, 0.2312], ["C", 0.0, 0.8333, 0.2312], ["C", 0.0, 0.3333, 0.2312], ["H", 0.1667, 0.6667, 0.2543], ["H", 0.3333, 0.0, 0.2543], ["H", 0.1667, 0.1667, 0.2543], ["H", 0.3333, 0.5, 0.2543], ["H", 0.5, 0.8333, 0.2543], ["H", 0.5, 0.3333, 0.2543], ["H", 0.6667, 0.6667, 0.2543], ["H", 0.8333, 0.0, 0.2543], ["H", 0.6667, 0.1667, 0.2543], ["H", 0.8333, 0.5, 0.2543], ["H", 0.0, 0.8333, 0.2543], ["H", 0.0, 0.3333, 0.2543], ["O", 0.2626, 0.6409, 0.7901], ["Ta", 0.7157, 0.8465, 0.7892], ["O", 0.8201, 0.1795, 0.6274], ["O", 0.3936, 0.0242, 0.9146], ["O", 0.3323, 0.3799, 0.6746], ["O", 0.1982, 0.9323, 0.8725], ["O", 0.6517, 0.331, 0.9681], ["O", 0.4726, 0.9818, 0.6288], ["O", 0.8966, 0.6593, 0.7855], ["O", 0.3771, 0.509, 0.9143], ["O", 0.0871, 0.2915, 0.9147], ["Ta", 0.9937, 0.1371, 0.8848], ["O", 0.5366, 0.8263, 0.7859], ["O", 0.7029, 0.2725, 0.9178], ["O", 0.3318, 0.1914, 0.6282], ["Ta", 0.306, 0.0667, 0.7085], ["O", 0.1087, 0.8568, 0.7176], ["O", 0.0233, 0.2419, 0.7733], ["O", 0.5244, 0.5168, 0.6275], ["Ta", 0.5424, 0.2075, 0.8253], ["O", 0.8318, 0.1715, 0.9652], ["O", 0.1883, 0.0927, 0.6846], ["O", 0.3008, 0.1573, 0.743], ["Hf", 0.2831, 0.3187, 0.9326], ["O", 0.0017, 0.2668, 0.6755], ["O", 0.5271, 0.4905, 0.7259], ["Hf", 0.4988, 0.3399, 0.6517], ["Hf", 0.3649, 0.8656, 0.7852], ["O", 0.3395, 0.8908, 0.7448], ["O", 0.1676, 0.3318, 0.9659], ["Ta", 0.9219, 0.8425, 0.723], ["O", 0.4546, 0.2871, 0.9148], ["Hf", 0.0226, 0.6494, 0.8788], ["Ta", 0.4313, 0.543, 0.6992], ["O", 0.8305, 0.6214, 0.7253], ["Hf", 0.3233, 0.829, 0.9366], ["O", 0.1842, 0.8316, 0.9646], ["O", 0.6108, 0.3959, 0.8142], ["O", 0.6564, 0.8155, 0.9644], ["Ta", 0.353, 0.7182, 0.8695], ["O", 0.3566, 0.6888, 0.9635], ["Ta", 0.1552, 0.1791, 0.7676], ["O", 0.9936, 0.4807, 0.9639], ["Ta", 0.2986, 0.5098, 0.8082], ["O", 0.8461, 0.8355, 0.6854], ["O", 0.2142, 0.8766, 0.8099], ["Ta", 0.5332, 0.2011, 0.9397], ["O", 0.822, 0.1547, 0.9008], ["O", 0.0209, 0.0328, 0.7383], ["O", 0.1701, 0.8385, 0.6277], ["Hf", 0.7974, 0.5903, 0.8218], ["O", 0.0651, 0.573, 0.7391], ["O", 0.1705, 0.3464, 0.6255], ["O", 0.1169, 0.0567, 0.7983], ["O", 0.7755, 0.8142, 0.7528], ["Ta", 0.1264, 0.9514, 0.8336], ["Hf", 0.8927, 0.5071, 0.7614], ["O", 0.8291, 0.4832, 0.8579], ["O", 0.3392, 0.1449, 0.8404], ["Ta", 0.7097, 0.7185, 0.6552], ["O", 0.4959, 0.0197, 0.9638], ["O", 0.6893, 0.6957, 0.9177], ["O", 0.9791, 0.7505, 0.912], ["O", 0.9344, 0.2481, 0.8572], ["O", 0.6767, 0.8294, 0.6274], ["O", 0.1695, 0.6441, 0.8525], ["Ta", 0.5218, 0.671, 0.9352], ["O", 0.6573, 0.332, 0.6289], ["O", 0.3375, 0.6884, 0.6277], ["O", 0.6973, 0.3532, 0.7456], ["Ta", 0.8818, 0.8158, 0.9339], ["O", 0.5476, 0.711, 0.6778], ["O", 0.3122, 0.3734, 0.7831], ["O", 0.4818, 0.505, 0.964], ["O", 0.3563, 0.9356, 0.6867], ["Hf", 0.1246, 0.2045, 0.6564], ["O", 0.2097, 0.175, 0.8957], ["O", 0.4418, 0.8904, 0.8537], ["O", 0.9106, 0.9715, 0.9076], ["Hf", 0.9211, 0.2488, 0.8114], ["O", 0.7197, 0.2092, 0.8342], ["Hf", 0.8872, 0.3383, 0.6557], ["O", 0.8357, 0.6791, 0.9655], ["O", 0.2125, 0.709, 0.9037], ["O", 0.486, 0.2452, 0.6933], ["O", 0.783, 0.3829, 0.6869], ["O", 0.4027, 0.6042, 0.8432], ["Ta", 0.3061, 0.8219, 0.65], ["O", 0.1301, 0.3799, 0.8238], ["O", 0.5587, 0.2128, 0.8699], ["O", 0.7011, 0.7101, 0.8165], ["Ta", 0.3488, 0.1211, 0.8831], ["O", 0.9901, 0.9719, 0.9632], ["O", 0.8901, 0.4032, 0.7964], ["Ta", 0.7839, 0.2874, 0.8756], ["O", 0.3487, 0.1891, 0.9637], ["O", 0.4928, 0.0811, 0.7951], ["Hf", 0.2195, 0.7226, 0.7169], ["O", 0.8179, 0.0274, 0.8048], ["O", 0.183, 0.6688, 0.6753], ["Hf", 0.9311, 0.3198, 0.9346], ["O", 0.9476, 0.4471, 0.8985], ["O", 0.6407, 0.5291, 0.675], ["O", 0.3258, 0.6052, 0.7197], ["O", 0.9676, 0.7598, 0.8447], ["O", 0.0305, 0.0538, 0.8519], ["O", 0.9916, 0.4953, 0.6279], ["Ta", 0.6728, 0.4316, 0.712], ["O", 0.8254, 0.6833, 0.6282], ["O", 0.4748, 0.7891, 0.9108], ["O", 0.013, 0.0356, 0.629]]}, "structure_after_r2scan": {"lattice_angstrom": [[9.228, 5.328, 0.0], [-9.228, 5.328, 0.0], [0.0, 0.0, 46.29]], "sites_fractional": [["Si", 0.9995, 0.4994, 0.5922], ["Si", 0.1654, 0.8339, 0.5917], ["Si", 0.0016, 0.0064, 0.5934], ["Si", 0.1664, 0.336, 0.5908], ["Si", 0.3346, 0.6683, 0.5915], ["Si", 0.3306, 0.1702, 0.5916], ["Si", 0.504, 0.5043, 0.5917], ["Si", 0.6687, 0.8344, 0.5918], ["Si", 0.4965, 0.9979, 0.5935], ["Si", 0.6653, 0.3323, 0.5919], ["Si", 0.833, 0.6681, 0.5921], ["Si", 0.8309, 0.1683, 0.5923], ["C", 0.1663, 0.6674, 0.5786], ["C", 0.332, 0.0021, 0.5792], ["C", 0.1661, 0.1687, 0.5778], ["C", 0.3357, 0.5028, 0.5787], ["C", 0.5017, 0.835, 0.5789], ["C", 0.4999, 0.335, 0.5784], ["C", 0.6683, 0.669, 0.5778], ["C", 0.8336, 0.0023, 0.5792], ["C", 0.6629, 0.1649, 0.579], ["C", 0.8327, 0.501, 0.5791], ["C", 0.9999, 0.8362, 0.5797], ["C", 0.9985, 0.3339, 0.578], ["Si", 0.1663, 0.6664, 0.5378], ["Si", 0.3333, 0.0005, 0.538], ["Si", 0.1662, 0.1665, 0.5375], ["Si", 0.3341, 0.5006, 0.5377], ["Si", 0.5006, 0.8339, 0.5379], ["Si", 0.4999, 0.3336, 0.5377], ["Si", 0.6669, 0.6669, 0.5375], ["Si", 0.8335, 0.0005, 0.5381], ["Si", 0.6655, 0.1658, 0.538], ["Si", 0.8331, 0.5, 0.538], ["Si", 1.0, 0.834, 0.5381], ["Si", 0.9994, 0.3331, 0.5376], ["C", 0.1667, 0.5, 0.5241], ["C", 0.3333, 0.8333, 0.5241], ["C", 0.1667, 1.0, 0.5241], ["C", 0.3333, 0.3333, 0.5241], ["C", 0.5, 0.6667, 0.5241], ["C", 0.5, 0.1667, 0.5241], ["C", 0.6667, 0.5, 0.5241], ["C", 0.8333, 0.8333, 0.5241], ["C", 0.6667, 1.0, 0.5241], ["C", 0.8333, 0.3333, 0.5241], ["C", 0.0, 0.6667, 0.5241], ["C", 0.0, 0.1667, 0.5241], ["Si", 0.1667, 0.5, 0.4832], ["Si", 0.3333, 0.8333, 0.4832], ["Si", 0.1667, 1.0, 0.4832], ["Si", 0.3333, 0.3333, 0.4832], ["Si", 0.5, 0.6667, 0.4832], ["Si", 0.5, 0.1667, 0.4832], ["Si", 0.6667, 0.5, 0.4832], ["Si", 0.8333, 0.8333, 0.4832], ["Si", 0.6667, 1.0, 0.4832], ["Si", 0.8333, 0.3333, 0.4832], ["Si", 0.0, 0.6667, 0.4832], ["Si", 0.0, 0.1667, 0.4832], ["C", 0.1667, 0.6667, 0.4696], ["C", 0.3333, 0.0, 0.4696], ["C", 0.1667, 0.1667, 0.4696], ["C", 0.3333, 0.5, 0.4696], ["C", 0.5, 0.8333, 0.4696], ["C", 0.5, 0.3333, 0.4696], ["C", 0.6667, 0.6667, 0.4696], ["C", 0.8333, 0.0, 0.4696], ["C", 0.6667, 0.1667, 0.4696], ["C", 0.8333, 0.5, 0.4696], ["C", 0.0, 0.8333, 0.4696], ["C", 0.0, 0.3333, 0.4696], ["Si", 0.1667, 0.6667, 0.4288], ["Si", 0.3333, 0.0, 0.4288], ["Si", 0.1667, 0.1667, 0.4288], ["Si", 0.3333, 0.5, 0.4288], ["Si", 0.5, 0.8333, 0.4288], ["Si", 0.5, 0.3333, 0.4288], ["Si", 0.6667, 0.6667, 0.4288], ["Si", 0.8333, 0.0, 0.4288], ["Si", 0.6667, 0.1667, 0.4288], ["Si", 0.8333, 0.5, 0.4288], ["Si", 0.0, 0.8333, 0.4288], ["Si", 0.0, 0.3333, 0.4288], ["C", 1.0, 0.5, 0.4154], ["C", 0.1667, 0.8333, 0.4154], ["C", 0.0, 0.0, 0.4154], ["C", 0.1667, 0.3333, 0.4154], ["C", 0.3333, 0.6667, 0.4154], ["C", 0.3333, 0.1667, 0.4154], ["C", 0.5, 0.5, 0.4154], ["C", 0.6667, 0.8333, 0.4154], ["C", 0.5, 1.0, 0.4154], ["C", 0.6667, 0.3333, 0.4154], ["C", 0.8333, 0.6667, 0.4154], ["C", 0.8333, 0.1667, 0.4154], ["Si", 1.0, 0.5, 0.3744], ["Si", 0.1667, 0.8333, 0.3744], ["Si", 0.0, 0.0, 0.3744], ["Si", 0.1667, 0.3333, 0.3744], ["Si", 0.3333, 0.6667, 0.3744], ["Si", 0.3333, 0.1667, 0.3744], ["Si", 0.5, 0.5, 0.3744], ["Si", 0.6667, 0.8333, 0.3744], ["Si", 0.5, 1.0, 0.3744], ["Si", 0.6667, 0.3333, 0.3744], ["Si", 0.8333, 0.6667, 0.3744], ["Si", 0.8333, 0.1667, 0.3744], ["C", 0.1667, 0.6667, 0.3608], ["C", 0.3333, 0.0, 0.3608], ["C", 0.1667, 0.1667, 0.3608], ["C", 0.3333, 0.5, 0.3608], ["C", 0.5, 0.8333, 0.3608], ["C", 0.5, 0.3333, 0.3608], ["C", 0.6667, 0.6667, 0.3608], ["C", 0.8333, 0.0, 0.3608], ["C", 0.6667, 0.1667, 0.3608], ["C", 0.8333, 0.5, 0.3608], ["C", 0.0, 0.8333, 0.3608], ["C", 0.0, 0.3333, 0.3608], ["H", 0.1667, 0.6667, 0.3377], ["H", 0.3333, 0.0, 0.3377], ["H", 0.1667, 0.1667, 0.3377], ["H", 0.3333, 0.5, 0.3377], ["H", 0.5, 0.8333, 0.3377], ["H", 0.5, 0.3333, 0.3377], ["H", 0.6667, 0.6667, 0.3377], ["H", 0.8333, 0.0, 0.3377], ["H", 0.6667, 0.1667, 0.3377], ["H", 0.8333, 0.5, 0.3377], ["H", 0.0, 0.8333, 0.3377], ["H", 0.0, 0.3333, 0.3377], ["Si", 0.0005, 0.4957, 0.999], ["Si", 0.1676, 0.8305, 0.9997], ["Si", 0.9977, 0.9915, 0.9983], ["Si", 0.1639, 0.3306, 0.9997], ["Si", 0.3357, 0.6667, 0.9999], ["Si", 0.3337, 0.1674, 0.9992], ["Si", 0.4974, 0.4982, 0.9996], ["Si", 0.6665, 0.8308, 0.0004], ["Si", 0.5007, 0.0015, 0.0006], ["Si", 0.6673, 0.334, 0.0024], ["Si", 0.8334, 0.6642, 0.0008], ["Si", 0.8337, 0.1645, 0.0003], ["C", 0.1675, 0.664, 0.0128], ["C", 0.333, 0.0004, 0.0131], ["C", 0.1646, 0.1629, 0.012], ["C", 0.3318, 0.4984, 0.013], ["C", 0.5009, 0.8342, 0.0134], ["C", 0.4986, 0.3335, 0.0138], ["C", 0.6649, 0.6634, 0.0135], ["C", 0.8338, 0.9969, 0.0128], ["C", 0.6671, 0.1657, 0.014], ["C", 0.8356, 0.4992, 0.0136], ["C", 0.0014, 0.8303, 0.0136], ["C", 0.9999, 0.3309, 0.014], ["Si", 0.1666, 0.6658, 0.054], ["Si", 0.333, 0.0003, 0.0542], ["Si", 0.1659, 0.1654, 0.0537], ["Si", 0.3327, 0.4997, 0.0542], ["Si", 0.5001, 0.8337, 0.0544], ["Si", 0.4993, 0.3336, 0.0545], ["Si", 0.666, 0.6657, 0.0543], ["Si", 0.8337, 0.9993, 0.054], ["Si", 0.6667, 0.1661, 0.0547], ["Si", 0.8343, 0.5001, 0.0544], ["Si", 0.0005, 0.833, 0.0542], ["Si", 0.0002, 0.3331, 0.0544], ["C", 0.1667, 0.5, 0.0679], ["C", 0.3333, 0.8333, 0.0679], ["C", 0.1667, 1.0, 0.0679], ["C", 0.3333, 0.3333, 0.0679], ["C", 0.5, 0.6667, 0.0679], ["C", 0.5, 0.1667, 0.0679], ["C", 0.6667, 0.5, 0.0679], ["C", 0.8333, 0.8333, 0.0679], ["C", 0.6667, 1.0, 0.0679], ["C", 0.8333, 0.3333, 0.0679], ["C", 0.0, 0.6667, 0.0679], ["C", 0.0, 0.1667, 0.0679], ["Si", 0.1667, 0.5, 0.1088], ["Si", 0.3333, 0.8333, 0.1088], ["Si", 0.1667, 1.0, 0.1088], ["Si", 0.3333, 0.3333, 0.1088], ["Si", 0.5, 0.6667, 0.1088], ["Si", 0.5, 0.1667, 0.1088], ["Si", 0.6667, 0.5, 0.1088], ["Si", 0.8333, 0.8333, 0.1088], ["Si", 0.6667, 1.0, 0.1088], ["Si", 0.8333, 0.3333, 0.1088], ["Si", 0.0, 0.6667, 0.1088], ["Si", 0.0, 0.1667, 0.1088], ["C", 0.1667, 0.6667, 0.1224], ["C", 0.3333, 0.0, 0.1224], ["C", 0.1667, 0.1667, 0.1224], ["C", 0.3333, 0.5, 0.1224], ["C", 0.5, 0.8333, 0.1224], ["C", 0.5, 0.3333, 0.1224], ["C", 0.6667, 0.6667, 0.1224], ["C", 0.8333, 0.0, 0.1224], ["C", 0.6667, 0.1667, 0.1224], ["C", 0.8333, 0.5, 0.1224], ["C", 0.0, 0.8333, 0.1224], ["C", 0.0, 0.3333, 0.1224], ["Si", 0.1667, 0.6667, 0.1632], ["Si", 0.3333, 0.0, 0.1632], ["Si", 0.1667, 0.1667, 0.1632], ["Si", 0.3333, 0.5, 0.1632], ["Si", 0.5, 0.8333, 0.1632], ["Si", 0.5, 0.3333, 0.1632], ["Si", 0.6667, 0.6667, 0.1632], ["Si", 0.8333, 0.0, 0.1632], ["Si", 0.6667, 0.1667, 0.1632], ["Si", 0.8333, 0.5, 0.1632], ["Si", 0.0, 0.8333, 0.1632], ["Si", 0.0, 0.3333, 0.1632], ["C", 1.0, 0.5, 0.1767], ["C", 0.1667, 0.8333, 0.1767], ["C", 0.0, 0.0, 0.1767], ["C", 0.1667, 0.3333, 0.1767], ["C", 0.3333, 0.6667, 0.1767], ["C", 0.3333, 0.1667, 0.1767], ["C", 0.5, 0.5, 0.1767], ["C", 0.6667, 0.8333, 0.1767], ["C", 0.5, 1.0, 0.1767], ["C", 0.6667, 0.3333, 0.1767], ["C", 0.8333, 0.6667, 0.1767], ["C", 0.8333, 0.1667, 0.1767], ["Si", 1.0, 0.5, 0.2176], ["Si", 0.1667, 0.8333, 0.2176], ["Si", 0.0, 0.0, 0.2176], ["Si", 0.1667, 0.3333, 0.2176], ["Si", 0.3333, 0.6667, 0.2176], ["Si", 0.3333, 0.1667, 0.2176], ["Si", 0.5, 0.5, 0.2176], ["Si", 0.6667, 0.8333, 0.2176], ["Si", 0.5, 1.0, 0.2176], ["Si", 0.6667, 0.3333, 0.2176], ["Si", 0.8333, 0.6667, 0.2176], ["Si", 0.8333, 0.1667, 0.2176], ["C", 0.1667, 0.6667, 0.2312], ["C", 0.3333, 0.0, 0.2312], ["C", 0.1667, 0.1667, 0.2312], ["C", 0.3333, 0.5, 0.2312], ["C", 0.5, 0.8333, 0.2312], ["C", 0.5, 0.3333, 0.2312], ["C", 0.6667, 0.6667, 0.2312], ["C", 0.8333, 0.0, 0.2312], ["C", 0.6667, 0.1667, 0.2312], ["C", 0.8333, 0.5, 0.2312], ["C", 0.0, 0.8333, 0.2312], ["C", 0.0, 0.3333, 0.2312], ["H", 0.1667, 0.6667, 0.2543], ["H", 0.3333, 0.0, 0.2543], ["H", 0.1667, 0.1667, 0.2543], ["H", 0.3333, 0.5, 0.2543], ["H", 0.5, 0.8333, 0.2543], ["H", 0.5, 0.3333, 0.2543], ["H", 0.6667, 0.6667, 0.2543], ["H", 0.8333, 0.0, 0.2543], ["H", 0.6667, 0.1667, 0.2543], ["H", 0.8333, 0.5, 0.2543], ["H", 0.0, 0.8333, 0.2543], ["H", 0.0, 0.3333, 0.2543], ["O", 0.2545, 0.5914, 0.7935], ["Ta", 0.7146, 0.8038, 0.79], ["O", 0.8235, 0.1767, 0.6274], ["O", 0.3895, 0.0102, 0.9155], ["O", 0.3341, 0.3651, 0.6742], ["O", 0.206, 0.9122, 0.8733], ["O", 0.6563, 0.3281, 0.9672], ["O", 0.4702, 0.9738, 0.6287], ["O", 0.8989, 0.6125, 0.7881], ["O", 0.3892, 0.5113, 0.9122], ["O", 0.1153, 0.2944, 0.9119], ["Ta", 0.012, 0.1256, 0.8852], ["O", 0.5318, 0.7722, 0.7857], ["O", 0.6858, 0.2298, 0.9164], ["O", 0.3309, 0.1887, 0.6275], ["Ta", 0.3107, 0.0528, 0.7057], ["O", 0.1123, 0.8321, 0.7171], ["O", 0.0248, 0.1975, 0.7748], ["O", 0.5267, 0.5117, 0.6274], ["Ta", 0.5482, 0.1704, 0.8256], ["O", 0.8367, 0.1681, 0.9654], ["O", 0.1872, 0.0708, 0.6821], ["O", 0.3044, 0.1269, 0.742], ["Hf", 0.3014, 0.3196, 0.9315], ["O", 0.0077, 0.2547, 0.6759], ["O", 0.5306, 0.4706, 0.7257], ["Hf", 0.5024, 0.3313, 0.6509], ["Hf", 0.363, 0.8166, 0.7894], ["O", 0.3294, 0.8333, 0.7496], ["O", 0.1601, 0.3279, 0.9638], ["Ta", 0.9273, 0.8193, 0.7224], ["O", 0.4639, 0.2789, 0.9138], ["Hf", 0.0235, 0.619, 0.8814], ["Ta", 0.4356, 0.526, 0.6989], ["O", 0.837, 0.5985, 0.7249], ["Hf", 0.3188, 0.817, 0.9372], ["O", 0.1818, 0.8271, 0.9644], ["O", 0.6229, 0.3582, 0.813], ["O", 0.6566, 0.813, 0.965], ["Ta", 0.3498, 0.6722, 0.8726], ["O", 0.3575, 0.682, 0.9638], ["Ta", 0.1606, 0.1425, 0.7685], ["O", 0.0023, 0.4808, 0.9641], ["Ta", 0.3011, 0.4657, 0.8106], ["O", 0.8455, 0.8152, 0.6856], ["O", 0.2153, 0.8384, 0.8132], ["Ta", 0.5346, 0.189, 0.9405], ["O", 0.8479, 0.1476, 0.9046], ["O", 0.0259, 0.0083, 0.7372], ["O", 0.1715, 0.828, 0.6279], ["Hf", 0.7982, 0.5558, 0.824], ["O", 0.0558, 0.5332, 0.7376], ["O", 0.1667, 0.3386, 0.6255], ["O", 0.1167, 0.0106, 0.7978], ["O", 0.7875, 0.7839, 0.7543], ["Ta", 0.1275, 0.9187, 0.835], ["Hf", 0.889, 0.4631, 0.7621], ["O", 0.8335, 0.4502, 0.8594], ["O", 0.3449, 0.1163, 0.8397], ["Ta", 0.7077, 0.7073, 0.6546], ["O", 0.4952, 0.01, 0.9644], ["O", 0.6961, 0.6946, 0.9182], ["O", 0.9827, 0.7315, 0.913], ["O", 0.94, 0.2254, 0.8589], ["O", 0.6778, 0.8232, 0.6275], ["O", 0.1644, 0.5987, 0.856], ["Ta", 0.5292, 0.6722, 0.9361], ["O", 0.6551, 0.3256, 0.6275], ["O", 0.3368, 0.6797, 0.6271], ["O", 0.6971, 0.3248, 0.7438], ["Ta", 0.8898, 0.804, 0.9343], ["O", 0.5442, 0.6964, 0.6773], ["O", 0.3163, 0.3325, 0.7844], ["O", 0.4801, 0.4976, 0.9633], ["O", 0.3632, 0.9191, 0.6881], ["Hf", 0.1287, 0.194, 0.6555], ["O", 0.2213, 0.1644, 0.8952], ["O", 0.4367, 0.8338, 0.8527], ["O", 0.9268, 0.9582, 0.9071], ["Hf", 0.9214, 0.2027, 0.813], ["O", 0.7228, 0.1711, 0.8368], ["Hf", 0.9006, 0.3337, 0.6557], ["O", 0.8343, 0.6683, 0.9658], ["O", 0.2116, 0.6812, 0.906], ["O", 0.4867, 0.2293, 0.6918], ["O", 0.781, 0.3681, 0.6847], ["O", 0.3952, 0.5524, 0.8468], ["Ta", 0.3067, 0.8092, 0.6501], ["O", 0.1326, 0.3295, 0.8249], ["O", 0.5603, 0.1823, 0.8698], ["O", 0.6982, 0.6682, 0.8178], ["Ta", 0.3554, 0.1043, 0.8828], ["O", 0.9899, 0.9643, 0.9631], ["O", 0.8894, 0.3458, 0.794], ["Ta", 0.7875, 0.2578, 0.8782], ["O", 0.3488, 0.1844, 0.9632], ["O", 0.4991, 0.0346, 0.7972], ["Hf", 0.213, 0.6932, 0.7181], ["O", 0.8119, 0.9838, 0.8061], ["O", 0.1835, 0.6552, 0.6753], ["Hf", 0.9695, 0.3159, 0.9378], ["O", 0.9438, 0.423, 0.9024], ["O", 0.6397, 0.517, 0.6751], ["O", 0.323, 0.5787, 0.7192], ["O", 0.969, 0.7286, 0.8467], ["O", 0.0419, 0.0359, 0.8518], ["O", 0.9943, 0.4908, 0.6274], ["Ta", 0.6774, 0.4163, 0.7117], ["O", 0.8249, 0.6748, 0.6279], ["O", 0.4793, 0.7856, 0.912], ["O", 0.0128, 0.0274, 0.6284]]}, "definitions": "The barrier for holes is the channel's valence edge less the insulator's, and that for electrons is the insulator's conduction edge less the channel's. By our own rule, the glass's valence edge passes over one filled level for every 20 anions, which in oxides usually puts it 0.2 to 0.7 eV under the highest, and with nitrogen can put it further. Its conduction edge passes over up to as many empty levels that are spread over fewer than ten atoms.", "run_times": ["r²SCAN and HSE06 on the channel's crystal (8 atoms): 8 s on 16 vCPUs (Intel Xeon).", "melt, quench and vibrations of the glass with PET-MAD, 6 runs (99 atoms): 2,014 to 2,420 s each on 4 vCPUs (AMD EPYC).", "r²SCAN relaxation of the glass in the DFT code, 6 runs (99 atoms): 110 to 450 s each on 16 vCPUs (AMD EPYC, Intel Xeon).", "levels of the glass in the DFT code, once with HSE06 and twice with dielectric-dependent PBE0, 6 runs (99 atoms): 310 to 580 s each on 16 vCPUs (AMD EPYC, Intel Xeon).", "melt and quench of the insulator on the channel with PET-MAD, 10 runs (279 atoms): 1,137 to 3,322 s each on 16 vCPUs (AMD EPYC, Intel Xeon).", "r²SCAN relaxation of the stack in the DFT code, 10 runs (375 atoms): 276 to 710 s each on 16 vCPUs (AMD EPYC, Intel Xeon)."]}